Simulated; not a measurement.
{"formula": "MnVO3", "space_group": "Pnma", "property": "surface energy and work function", "of": {"face": "(0 1 0)", "terminations": ["O, with V at 0.46 Å beneath it as cut", "MnO, with O at 1.39 Å beneath it as cut"]}, "method": {"name": "r²SCAN on a slab", "program": "dft", "known_error": "In our r²SCAN tests on four faces of Fe and Ni, work functions were 0.25 to 1.0 eV too low, and Fe's mean surface energy matched measurement; other magnets' are untested."}, "notes": ["The slab was started in the crystal's magnetic order, and no other was tried at the face.", "The surface stress is rough: in our test on one face of a metal, it went from 0.8 to 1.9 N/m with the mesh and the thickness.", "The moments are sizes, for each element's outermost atoms, however deep those lie. Each is within a sphere whose radius is about 0.4 of its atom's shortest bond, so a change in that bond at the face changes the value by that alone.", "The cut breaks 15.1 Mn–O (2.10 to 2.45 Å) and 7.5 V–O (1.96 Å) bonds per nm², besides 7.5 Mn–O (2.62 Å) contacts, for the two new faces together.", "The slab's two sides differ, so its energy and stress are their means, and any pair of numbers is in the order of the terminations.", "In r²SCAN+U (U = 1.7 eV on Mn and 1 eV on V) the crystal has a gap of 0.42 eV. Here it's relaxed and cut without the U, which our slabs keep only for closed shells, or for magnets with a clear gap. The slab's d or f electrons may still have settled in other orbitals than the crystal's, which isn't checked directly.", "The slab's atoms weren't shaken in DFT, so any distortion that orders the orbitals at the face may have been missed. In our tests with a U on six faces whose ions have a choice of orbitals, shaking lowered two surface energies, by 12 and 23%.", "The slab is bare and stoichiometric. A learned potential (PET-OMat) chose its cut and starting positions, from which r²SCAN relaxed it, with its middle held. A reconstruction may have been missed, and no other thickness was tried.", "The remaining notes are on the crystal's structure and ground state.", "A real form can lie above another if it is made at high pressure or temperature. DFT can also misrank two forms, as r²SCAN puts rutile above anatase, and hcp Co above bcc.", "Without a U, r²SCAN can turn an insulating oxide or halide with moments into a metal.", "r²SCAN can give a metal moments that are too large, or that the real one lacks, and can choose the wrong order."], "caution": "The crystal's structure or ground state is in some doubt; see the notes after the results.", "values": {"mean_surface_energy_J_per_m2": 1.01, "work_function_eV": [4.55, 3.9], "mean_tensile_surface_stress_averaged_over_directions_N_per_m": 0.0, "outer_atoms_move_out_from_slab_middle_A": [{"O": -0.01}, {"Mn": -0.28, "O": -0.06}], "moment_within_spheres_of_topmost_atoms_μB": [{"V": 0.84, "Mn": 4.05}, {"V": 1.33, "Mn": 3.46}], "their_moment_within_spheres_in_the_crystal_μB": [{"V": 1.01, "Mn": 4.01}, {"V": 1.01, "Mn": 4.01}]}, "structure": {"cell": {"a": 5.234, "b": 7.384, "c": 5.077}, "sites": [["Mn", "4c", 0.0524, 0.25, 0.487], ["V", "4a", 0, 0, 0], ["O", "4c", 0.451, 0.25, 0.6203], ["O", "8d", 0.1968, 0.5617, 0.685]], "relaxed_in": "r²SCAN", "starting_structure": "a calculated one from the Materials Project", "slab": {"atoms": 40, "thickness_A": 14.8, "surface_cell": {"a": 5.08, "b": 5.23, "gamma": 90.0}}}, "ground_state": {"method": "r²SCAN", "program": "dft", "energy_above_hull_meV_per_atom": 51, "magnetic_order": "ferromagnetic", "kind_of_order_is_decided_in_this_method": false}, "notes_on_the_results": {"notes": ["The remaining notes are on the crystal's structure and ground state.", "Another structure of this formula, one from OQMD in space group R-3, lies 47 meV per atom below the crystal.", "The magnetic order is undecided, since the lowest states are too close to rank with confidence."]}, "run_times": {"this_property": ["The learned potential PET-OMat, first guess at the structure, which DFT may not use (20 atoms): 8 s on 4 vCPUs (AMD EPYC).", "The learned potential PET-OMat, screening and relaxations of candidate slabs, 4 runs: from 80 s (at most 96 atoms, 1 face) to 6.2 min (at most 152 atoms, 4 faces) on 16 vCPUs, summing to 16 min.", "r²SCAN relaxation in a fixed cell, 3 runs (spin-polarised, cell with vacuum): from 88 s (40 atoms, 40 k-points, 7 steps) to 11 min (80 atoms, 24 k-points, 13 steps) on 16 vCPUs (AMD EPYC), summing to 15 min.", "r²SCAN single point, 6 runs (spin-polarised): from 48 s (20 atoms, 1,144 k-points) to 5.4 min (80 atoms, 55 k-points, cell with vacuum) on 16 vCPUs (AMD EPYC), summing to 13 min.", "Together these used 11 vCPU-hours.", "These runs were for 3 cuts of its faces together."]}}